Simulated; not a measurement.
{"material": "amorphous Y₅₀Ti₂₆Al₂₄ oxide", "family": "amorphous high-κ oxides", "design": {"base": "Y", "second": "Al", "second_percent": 24, "third": "Ti", "third_percent": 26, "fourth": null, "fourth_percent": 0, "nitrogen": 0}, "nominal_atomic_percent": {"Al": 9.13, "O": 61.98, "Ti": 9.89, "Y": 19.01}, "method": "One cell of this glass, which learned potentials quenched from the melt and DFT then relaxed. One cell's values scatter about the glass's. Springs kept the hot anions from pairing. So fast a quench leaves more disorder than a real glass has, and the composition may really crystallise or unmix. VASP then calculated the cells in r²SCAN+rVV10 at one k-point, without spin. A cell counts as relaxed if no force is over 0.15 eV/Å. A learned potential proposes how the ions follow a strain or a field, and directions in which it slides are pinned. That can leave one cell's modulus a fifth too high. The moduli are Voigt's averages, an upper bound. Neighbours are counted within 1.32 times the cation's usual distance to its three nearest anions, and their means are over the cations. The mean bond length averages each kind of bond's median. The formation energy is from the elements' crystals and molecules, whose runs had their own cutoff and k-meshes, with no correction. The electrons' responses are plain r²SCAN's. The spectrum is of independent electrons on a finer mesh, with the empty bands raised by HSE06's shift. Tauc's line is fitted where α is 30,000 to 200,000 per cm, and no gap is given where it ends well below the cells' lowest transitions. The index is at 633 nm, from ε∞ in a finite field, with that spectrum's dispersion.", "check_against_measurements": {"summary": "Against measurements on dense films and bulk glasses of oxides and oxynitrides, this method's mean error, and its root-mean-square error in a change, were: density 1% low and 5% (45 cases); Young's modulus 18% low and 21% (29 cases); index 1% high and 3% (34 cases); dielectric constant κ 3% low and 37% (76 cases); Tauc gap 13% low and 23% (31 cases, and 1 with no value). Over amorphous materials of all sorts, they were 1% high and 2% for 50 bond lengths, and 1% high and 13% for 53 coordination numbers. No formation energy or thermal conductivity was compared.", "properties": {"density": {"bar": "met", "least_change_taken_as_resolved": "12%"}, "Young's modulus": {"bar": "missed, with an error in a change of 21% (23% among films), against a bar of 11% and 64% for predicting no change", "least_change_taken_as_resolved": "26%"}, "refractive index": {"bar": "missed, with an error in a change of 4.1% among films, against a bar of 3.5% and 19% for predicting no change", "least_change_taken_as_resolved": "7%"}, "dielectric constant κ": {"bar": "missed, with an error in a change of 37% (45% among films), against a bar of 15% and 90% for predicting no change", "least_change_taken_as_resolved": "57%"}, "Tauc gap": {"bar": "missed, with an error in a change of 23%, against a bar of 9% and 39% for predicting no change", "least_change_taken_as_resolved": "26%"}, "mean bond length": {"bar": "missed, with an error in a change of 2.7% among films, against a bar of 2% and 22% for predicting no change", "least_change_taken_as_resolved": "4%"}, "mean coordination number": {"bar": "missed, with an error in a change of 13% (15% among films), against a bar of 10% and 69% for predicting no change", "least_change_taken_as_resolved": "17%"}}}, "atoms_in_the_cell": {"Al": 9, "O": 62, "Ti": 10, "Y": 19}, "density_g_per_cm3": 4.5, "youngs_modulus_gpa": 136.584, "mean_coordination": 6.026, "mean_bond_length_angstrom": 2.13, "formation_energy_ev_per_atom": -3.609, "bulk_modulus_gpa": 119.775, "shear_modulus_gpa": 52.134, "failures": [], "structure_from_the_learned_potential": {"cubic_cell_side_angstrom": 10.793, "positions_angstrom": {"Al": [[9.821, 8.757, 6.22], [6.941, 10.757, 1.171], [8.099, 6.308, 6.862], [0.405, 9.966, 9.201], [5.257, 2.215, 1.008], [9.827, 4.262, 7.044], [5.187, 8.791, 5.768], [3.411, 9.834, 8.499], [5.492, 6.08, 5.329]], "O": [[3.712, 1.985, 0.188], [7.885, 0.573, 8.233], [10.239, 5.725, 10.647], [4.078, 5.663, 2.293], [2.011, 5.844, 4.659], [2.467, 9.12, 7.192], [5.19, 2.028, 5.283], [0.425, 7.878, 5.698], [6.11, 4.961, 3.989], [0.56, 0.862, 8.55], [4.247, 4.802, 5.774], [4.522, 1.885, 2.612], [10.109, 3.955, 3.23], [4.623, 10.36, 5.169], [5.904, 9.224, 7.357], [4.117, 8.623, 9.563], [8.461, 7.627, 10.751], [2.47, 6.738, 0.05], [9.419, 2.334, 0.478], [9.313, 2.932, 7.973], [6.477, 7.894, 2.001], [0.68, 6.117, 2.203], [1.347, 8.938, 1.581], [0.511, 3.932, 6.192], [7.238, 1.869, 3.311], [8.38, 6.042, 3.017], [4.484, 5.066, 8.802], [3.792, 8.651, 1.404], [8.83, 4.993, 5.783], [2.118, 3.321, 2.281], [10.009, 8.246, 3.206], [0.697, 8.222, 9.781], [9.981, 9.464, 7.824], [7.631, 7.208, 8.403], [8.454, 10.535, 2.029], [9.555, 10.129, 5.124], [6.062, 2.759, 8.055], [7.132, 10.577, 4.752], [5.478, 6.679, 10.706], [4.253, 7.343, 6.322], [2.566, 8.517, 4.411], [6.661, 1.472, 0.334], [5.512, 3.9, 1.127], [2.567, 3.08, 4.898], [2.187, 10.235, 9.77], [2.05, 6.083, 7.248], [9.156, 2.067, 5.089], [9.647, 5.754, 8.039], [3.138, 3.141, 7.474], [1.087, 1.345, 0.735], [9.887, 10.247, 10.49], [5.726, 10.446, 2.378], [2.238, 0.71, 3.335], [3.929, 0.605, 7.927], [0.936, 0.756, 5.642], [10.366, 0.866, 2.963], [6.027, 7.674, 4.7], [1.745, 4.092, 10.139], [6.524, 9.667, 10.63], [8.561, 7.638, 5.801], [7.657, 4.764, 10.35], [6.406, 5.661, 6.808]], "Ti": [[4.822, 3.945, 7.451], [8.624, 6.113, 9.757], [5.412, 8.371, 0.641], [2.423, 8.621, 0.066], [2.295, 7.708, 6.059], [10.075, 0.786, 1.028], [8.608, 0.72, 3.921], [2.258, 4.635, 6.023], [2.599, 1.636, 1.842], [5.642, 0.692, 3.883]], "Y": [[5.352, 7.102, 8.404], [7.815, 8.409, 3.672], [0.232, 4.113, 1.181], [9.887, 0.957, 7.007], [7.816, 2.591, 9.528], [6.044, 0.688, 7.036], [10.341, 7.728, 1.085], [3.06, 1.122, 5.862], [1.082, 6.072, 9.187], [3.779, 4.927, 0.164], [8.081, 9.321, 9.136], [8.046, 3.873, 4.075], [10.364, 6.186, 4.117], [6.583, 5.737, 1.736], [4.22, 3.848, 3.625], [0.775, 9.833, 3.9], [0.587, 2.475, 4.234], [2.232, 1.973, 9.329], [2.605, 7.107, 2.702]]}}, "structure_relaxed_by_dft": {"cubic_cell_side_angstrom": 10.788, "positions_angstrom": {"Al": [[9.822, 8.753, 6.214], [6.942, 10.732, 1.174], [8.101, 6.312, 6.859], [0.402, 9.965, 9.192], [5.261, 2.205, 1.019], [9.818, 4.263, 7.033], [5.188, 8.783, 5.769], [3.399, 9.828, 8.498], [5.493, 6.074, 5.332]], "O": [[3.717, 1.979, 0.193], [7.883, 0.58, 8.23], [10.244, 5.712, 10.636], [4.088, 5.671, 2.298], [2.024, 5.849, 4.645], [2.456, 9.114, 7.196], [5.187, 2.023, 5.271], [0.429, 7.872, 5.698], [6.107, 4.959, 3.996], [0.574, 0.862, 8.535], [4.243, 4.8, 5.776], [4.518, 1.873, 2.616], [10.106, 3.959, 3.22], [4.62, 10.352, 5.179], [5.906, 9.219, 7.359], [4.1, 8.611, 9.552], [8.466, 7.624, 10.742], [2.468, 6.736, 0.063], [9.412, 2.333, 0.483], [9.315, 2.936, 7.976], [6.471, 7.902, 2.003], [0.684, 6.108, 2.194], [1.339, 8.953, 1.588], [0.5, 3.945, 6.165], [7.239, 1.86, 3.31], [8.378, 6.04, 3.01], [4.462, 5.072, 8.801], [3.78, 8.659, 1.401], [8.818, 4.989, 5.775], [2.125, 3.323, 2.274], [10.019, 8.232, 3.214], [0.703, 8.225, 9.771], [9.98, 9.466, 7.815], [7.632, 7.206, 8.399], [8.453, 10.506, 2.035], [9.549, 10.12, 5.113], [6.052, 2.763, 8.049], [7.124, 10.577, 4.757], [5.468, 6.677, 10.705], [4.252, 7.337, 6.318], [2.566, 8.52, 4.405], [6.665, 1.459, 0.345], [5.505, 3.892, 1.141], [2.569, 3.074, 4.903], [2.184, 10.237, 9.775], [2.048, 6.081, 7.24], [9.157, 2.069, 5.086], [9.638, 5.754, 8.022], [3.128, 3.133, 7.471], [1.082, 1.357, 0.738], [9.884, 10.251, 10.478], [5.724, 10.445, 2.381], [2.237, 0.728, 3.34], [3.923, 0.602, 7.929], [0.93, 0.752, 5.63], [10.356, 0.872, 2.958], [6.03, 7.67, 4.699], [1.754, 4.091, 10.13], [6.527, 9.647, 10.627], [8.563, 7.635, 5.794], [7.653, 4.759, 10.336], [6.41, 5.668, 6.81]], "Ti": [[4.8, 3.942, 7.454], [8.628, 6.107, 9.752], [5.401, 8.365, 0.643], [2.412, 8.629, 0.067], [2.293, 7.705, 6.052], [10.073, 0.782, 1.027], [8.603, 0.718, 3.917], [2.25, 4.642, 6.006], [2.597, 1.633, 1.836], [5.633, 0.685, 3.893]], "Y": [[5.357, 7.092, 8.411], [7.823, 8.412, 3.673], [0.235, 4.102, 1.173], [9.878, 0.964, 7.001], [7.81, 2.59, 9.528], [6.042, 0.691, 7.035], [10.337, 7.718, 1.093], [3.046, 1.114, 5.868], [1.096, 6.072, 9.189], [3.775, 4.918, 0.17], [8.071, 9.315, 9.116], [8.046, 3.863, 4.064], [10.357, 6.17, 4.113], [6.569, 5.743, 1.75], [4.215, 3.843, 3.621], [0.777, 9.831, 3.889], [0.587, 2.474, 4.225], [2.244, 1.976, 9.323], [2.605, 7.112, 2.69]]}}, "run_times": ["melt and quench on the learned potential PET-MAD-S 1.6 (with VASP's single points, to correct its pressure), 6 runs (100 atoms): 7,088 to 8,161 s each on 4 vCPUs (AMD EPYC).", "r²SCAN+rVV10 relaxation in VASP, 6 runs (100 atoms): 409 to 1,080 s each on 16 vCPUs (AMD EPYC).", "r²SCAN response to a field in VASP, 4 runs (100 atoms): 2,130 to 3,448 s each on 16 vCPUs (AMD EPYC).", "r²SCAN+rVV10 force constants in VASP, 4 runs (100 atoms): 585 to 1,401 s each on 16 vCPUs (AMD EPYC).", "r²SCAN+rVV10 elastic constants in VASP, 6 runs (100 atoms): 921 to 1,778 s each on 16 vCPUs (AMD EPYC).", "HSE06 levels in VASP, 4 runs (100 atoms): 233 to 417 s each on 16 vCPUs (AMD EPYC, Intel Xeon).", "r²SCAN optical spectrum in VASP, 4 runs (100 atoms): 675 to 1,312 s each on 16 vCPUs (AMD EPYC, Intel Xeon)."]}